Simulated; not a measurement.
{"material": "amorphous Mo₈₀Si₂₀", "nominal_atomic_percent": {"Mo": 80, "Si": 20}, "how_its_cells_were_made": "The learned potential PET-MAD-S 1.6 cooled 6 melts of about 100 atoms (starting temperature 2400 to 2800 K) at 27 to 30 K/ps, with its pressure corrected to DFT's, to 45% of their starting temperature, and then to 300 K in a few ps. VASP, in r²SCAN at one k-point, without spin, then relaxed each glass's atoms and volume at 0 K. So fast a quench leaves more disorder than a real glass has, and the composition may really crystallise or unmix.", "cell": "Number 6 of 6. One cell's values scatter about the glass's.", "atoms_in_the_cell": {"Mo": 80, "Si": 20}, "structure": {"method": "A learned potential's quench, relaxed in r²SCAN by VASP.", "cubic_cell_side_angstrom": 11.534, "positions_angstrom": {"Mo": [[9.58, 4.63, 6.18], [2.77, 2.29, 7.31], [4.61, 2.11, 5.38], [4.69, 9.83, 2.3], [10.29, 3.52, 8.77], [0.02, 0.71, 9.11], [8.03, 8.13, 11.48], [1.62, 7.03, 7.55], [0.17, 2.36, 6.18], [7.72, 10.92, 6.89], [0.34, 6.05, 2.0], [3.18, 5.1, 8.96], [2.01, 0.6, 4.73], [3.56, 11.07, 6.46], [4.81, 7.47, 3.8], [0.86, 4.6, 6.87], [5.3, 0.99, 8.29], [11.45, 10.37, 3.35], [10.17, 10.46, 7.63], [8.54, 5.72, 10.01], [5.81, 9.5, 5.11], [9.44, 7.94, 6.38], [10.37, 6.21, 8.11], [4.85, 9.66, 8.07], [8.18, 3.4, 11.14], [1.29, 2.94, 9.4], [4.87, 6.8, 7.02], [3.54, 5.06, 2.5], [7.79, 3.08, 2.34], [8.76, 8.24, 8.93], [1.48, 1.84, 0.2], [2.48, 3.45, 4.57], [1.9, 9.59, 8.54], [5.27, 3.7, 7.41], [8.45, 0.75, 0.35], [11.08, 0.21, 0.89], [9.23, 1.8, 6.82], [7.43, 5.9, 7.5], [9.0, 5.78, 1.21], [0.08, 4.32, 4.17], [6.23, 1.55, 10.65], [7.37, 6.9, 5.05], [3.92, 0.59, 0.47], [2.83, 9.59, 4.06], [10.03, 7.86, 3.29], [11.12, 4.62, 11.33], [2.91, 0.43, 9.29], [9.23, 0.58, 2.84], [7.74, 3.43, 8.32], [2.15, 11.02, 1.9], [8.81, 1.05, 9.32], [10.56, 7.45, 11.19], [6.12, 7.62, 9.71], [10.29, 3.2, 1.78], [10.15, 10.15, 10.48], [3.51, 9.28, 11.17], [3.3, 2.04, 2.5], [1.52, 7.19, 10.7], [5.84, 4.69, 9.68], [9.27, 9.72, 1.58], [7.41, 10.39, 9.45], [2.45, 6.55, 4.8], [5.26, 3.56, 0.66], [2.41, 4.58, 0.03], [5.96, 1.07, 2.11], [8.73, 9.74, 4.67], [11.35, 6.66, 5.26], [7.31, 0.95, 4.46], [7.31, 8.02, 2.71], [6.42, 5.5, 2.65], [0.39, 1.67, 3.21], [5.06, 5.12, 5.0], [10.46, 0.17, 5.24], [6.52, 10.23, 0.44], [9.18, 5.32, 3.63], [2.87, 7.52, 1.76], [0.49, 8.98, 1.11], [7.26, 3.73, 5.14], [0.71, 9.24, 5.79], [4.19, 6.25, 11.24]], "Si": [[5.39, 3.31, 3.26], [1.35, 3.69, 2.06], [5.06, 10.87, 10.17], [11.3, 8.39, 8.78], [6.79, 1.79, 6.66], [6.9, 8.44, 7.18], [0.77, 5.32, 9.33], [5.47, 7.87, 0.99], [7.12, 10.51, 2.91], [3.88, 2.78, 10.0], [10.5, 2.18, 10.92], [6.71, 5.71, 0.19], [3.31, 8.57, 6.26], [1.34, 10.71, 10.9], [3.57, 7.69, 9.13], [4.56, 0.06, 4.04], [3.23, 4.85, 6.55], [1.08, 11.53, 7.01], [9.58, 2.66, 4.35], [0.99, 8.04, 3.42]]}}, "density": {"method": "The volume that VASP's r²SCAN gave after the learned potential's quench.", "known_error": "Against 31 measured amorphous metals it was 3% high on average, and its root-mean-square error in a change was 9%.", "g_per_cm3": 8.91}, "resistivity": {"method": "Calculated by the Kubo–Greenwood formula, in r²SCAN without spin, by our plane-wave PAW DFT code, at 500 eV on a shifted 3×3×3 mesh. The formula's delta function is broadened to a half-width of 0.1 eV at 1/e of its height. The conductivity is averaged over the axes. The structure is VASP's relaxed one, with no thermal motion, so the temperature enters only by the Fermi function. Spin–orbit coupling, localisation beyond the cell, and a real sample's impurities, voids and surfaces are left out.", "known_error": "It narrowly missed our bar on 93 measured amorphous metals with under 40% of Mn, Fe and Co. It was about 10% low on average, and the root-mean-square error of the logarithm was 26% (32% among films), against 53% for one constant. By a split made afterwards, the 71 that are based on transition metals give 21% against 28%, with 83% of clearly different pairs in the right order, where our bar is 85%. All ten that measure over 300 µΩ cm came out at 0.4 to 0.7 of that. Only one of the 93 held nitrogen, and none was a boride or phosphide of an early transition metal.", "cautions": ["Some of these results are doubtful; see the notes after them."], "at_300_k_microohm_cm": 134.0, "at_other_broadenings_microohm_cm": {"0.05 eV": 134.0, "0.2 eV": 133.0, "0.4 eV": 125.0}, "notes_on_the_results": {"cautions": ["In this cell, the program found no broadening at which the conductivity is level at 300 K.", "Among the checked alloys that were calculated at 100 to 200 µΩ cm, one constant did as well as this method (22%), so a small difference from another such alloy may not be real."]}}, "density_of_states": {"method": "Our sums over the same levels, in r²SCAN without spin, by our plane-wave PAW DFT code, each broadened by exp(−x²/s²) with s = 0.15 eV, and counting both spins.", "known_error": "It wasn't checked against measurements. A measured Sommerfeld coefficient is larger than the bare one, by the electrons' coupling to vibrations and spins.", "at_the_fermi_level_per_ev_and_atom": 0.7}, "run_times": ["r²SCAN ground state and Kubo–Greenwood sums in our DFT code (100 atoms): 225 s on 16 vCPUs (AMD EPYC)."]}